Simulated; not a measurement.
{"step": "SiHCl3* → SiCl3* + H*", "face": "tetragonal MoSi₂(112)", "about": "Part of a network of reactions for the thermal atomic layer deposition of MoSi2 on itself. The slab was cut from the crystal at rev-vdW-DF2's lattice (a = 3.215, c = 7.867 Å), and is 8.3 Å thick, with its lowest 57% of atoms held and Si outermost. In rev-vdW-DF2 it had the lowest surface energy of 19 endings of 9 low-index faces that aren't polar, each in its smallest cell, at chemical potentials midway between those of the film's equilibria with its two neighbouring solids. In rev-vdW-DF2's tests of this slab with Cl, CO and an adatom, a finer k-mesh than the energies' moved an energy of adsorption by up to 0.02 eV (1.8%), a wider cell (where the site was the same) by 0.03 eV (2.3%), and more held layers by 0.09 eV (7.4%), where the percentages are of those energies' mean size. Its outer atoms shift off their symmetric places, in patterns that lie within 0.02 eV a cell of one another. The film is taken to be this form of the crystal, though it may grow in another, or be amorphous.", "method": "Plane-wave PAW DFT in our DFT code. rev-vdW-DF2 made the structures and vibrations, from starts that learned potentials proposed, and r²SCAN+rVV10, optB88-vdW and RPBE are single points on those structures. optB88-vdW is close kin to rev-vdW-DF2, so their agreement shows little, and RPBE has no dispersion, so it binds large fragments too weakly. A star marks what is adsorbed. Each fragment is alone in its cell on a clean face, where a film that grows is crowded and rough. Energies are electronic, with no zero-point energy unless they say so. The slab is Mo24Si60, with its lowest 48 atoms held, in a cell of 1.24 nm² by 27.5 Å, with a dipole correction. Its k-mesh is 2×2 shifted for structures and 3×3 for energies, which are extrapolated from a Gaussian smearing of 0.2 eV. Each energy had a search for lower electronic states. rev-vdW-DF2's also tested for a magnet, and the other methods have spin only where it found one. Wavenumbers are with the slab held still, so by the reduced mass the stretch of a bond to one of its atoms is too low, by up to about half where that atom is much the lighter. Reactants and products are each at their lowest found, and apart, from runs that aren't among those timed here. For a metal complex that any cycle doses, a whole silane, H2, O2, O3 and N2O, that is only among the forms in which it lands from the gas. Free molecules and solids were relaxed in rev-vdW-DF2 too, in cells and meshes of their own, and each method has one cutoff for them and the slab. Atoms count as bonded within 1.22 times the sum of their covalent radii plus 0.1 Å, and hollows of different stacking aren't told apart.", "search": "The learned potential PET-MAD began 18 scans and 40 guesses with the bonds half made, and refined the lowest, which it also tried at 24 other places. Another learned potential climbed from 32 copies of the lowest tops. DFT tried 3 of the lowest paths, and a lower one may exist. Moves between sites and conformers are taken to be faster than the step. One calculator jumped between all these structures, which is the likely cause of any warning on its trajectory's energy.", "known_errors": ["Against 15 barriers of small molecules on Ru, Rh, Ir and NiAl, derived from measurements (three are those of functionals that match molecular beams, one of them RPBE), the mean absolute error was 0.41 eV (46% of the mean size) in rev-vdW-DF2, 0.50 (55%) in r²SCAN+rVV10, 0.35 (39%) in optB88-vdW and 0.16 (18%) in RPBE. On average rev-vdW-DF2 put the 7 from the gas 0.56 eV (77%) too low, the 5 splittings on the surface 0.29 eV (31%) too low and the 3 recombinations 0.28 eV (22%) too high. In rev-vdW-DF2, 29 differences between them of over 0.2 eV (0.87 on average) were 58% off, and 86% had the right sign. So rev-vdW-DF2 missed our pass mark (0.2 eV and 25%, with differences under 50% off and 85% right in sign). RPBE met it. Trends between faces are barely tested. No measured case had a halogen, a precursor or a large ligand, or was on Mo or a silicide.", "A random 162 steps were searched again on PET-MAD alone, about three times as hard and from another seed. In rev-vdW-DF2 its top was over 0.1 eV lower (about 14% of a typical barrier) in 24, and that much higher in 11. Only 10 of the lower ones were converged saddles that lead to the products, and those were at most 0.5 eV lower.", "As a test of the program alone, VASP made r²SCAN+rVV10 single points on the same structures for 1099 steps of smaller fragments without spin. Its barriers differed from our DFT code's by a mean 0.004 eV (0.6% of their mean size), and by at most 0.03."], "outcome": "The top is a saddle that was converged on DFT's forces, with a negative curvature along its mode. DFT relaxations from its two sides gave the structures before and after it. Those could stop at 0.05 eV/Å, so either may be a shelf and no true minimum.", "top_above_the_reactants_eV": {"rev-vdW-DF2": 0.5, "r²SCAN+rVV10": 0.59, "optB88-vdW": 0.55, "RPBE": 0.67, "range": "0.17 eV, 29% of their mean size (0.09 eV without RPBE)"}, "top_above_the_free_molecule_eV": {"rev-vdW-DF2": 0.1, "r²SCAN+rVV10": 0.18, "optB88-vdW": 0.05, "RPBE": 0.9, "range": "0.85 eV, 276% of their mean size (0.13 eV without RPBE)", "signs": "agree"}, "reaction_energy_eV": {"rev-vdW-DF2": -1.22, "r²SCAN+rVV10": -1.36, "optB88-vdW": -1.21, "RPBE": -1.19, "range": "0.17 eV, 14% of their mean size (0.15 eV without RPBE)", "signs": "agree"}, "rates": {"about": "By transition-state theory, at kT/h over the highest in free energy of the top and the two sides, with no tunnelling, diffusion or count of equivalent paths. Where two fragments meet, a constant is per site, and is to be multiplied by both coverages. The adsorbate's atoms vibrate harmonically on a rigid slab, with imaginary modes and those under 50 cm⁻¹ raised to that, which understates the entropy of what is loosely bound.", "°C": [200, 300, 400], "forward": {"rev-vdW-DF2_zero_point_change_to_the_top_eV": -0.08, "rev-vdW-DF2_prefactor_over_the_top_at_300_°C_per_s": "6.8e+11", "log10_rate_constant_per_s": {"rev-vdW-DF2": [7.3, 8.1, 8.7], "r²SCAN+rVV10": [6.3, 7.3, 8.0], "optB88-vdW": [6.8, 7.7, 8.3], "RPBE": [5.4, 6.6, 7.4], "range": [1.9, 1.5, 1.3], "range_without_RPBE": [1.0, 0.8, 0.7]}}, "backward": {"rev-vdW-DF2_zero_point_change_to_the_top_eV": -0.04, "rev-vdW-DF2_prefactor_over_the_top_at_300_°C_per_s": "3.6e+12", "log10_rate_constant_per_s": {"rev-vdW-DF2": [-5.4, -2.2, 0.0], "r²SCAN+rVV10": [-7.8, -4.2, -1.7], "optB88-vdW": [-5.7, -2.5, -0.3], "RPBE": [-6.8, -3.4, -1.0], "range": [2.4, 2.0, 1.7], "range_without_RPBE": [2.4, 2.0, 1.7]}}, "from_the_gas": {"about": "Of an ideal gas that is trapped at every collision, and then either leaves or takes this step, on 15 sites a nm².", "collisions_per_site_and_s_at_10_Pa": [6900.0, 6300.0, 5800.0], "log10_chance_per_collision": {"rev-vdW-DF2": [-5.0, -4.7, -4.5], "r²SCAN+rVV10": [-5.8, -5.4, -5.1], "optB88-vdW": [-4.4, -4.2, -4.1], "RPBE": [-13.5, -11.7, -10.4], "range": [9.1, 7.5, 6.3], "range_without_RPBE": [1.4, 1.2, 1.0]}}}, "in_rev-vdW-DF2": {"apart": {"SiHCl3*": "no bond to the slab", "SiCl3*": "Si to 1 Si", "H*": "H to 1 Si"}, "along_the_path": {"before": {"eV_against_the_top_on_the_structures_mesh": -0.51, "parting_Si2–H3_Å": 1.48, "bonded": "no bond to the slab"}, "top": {"eV_against_the_top_on_the_structures_mesh": 0.0, "parting_Si2–H3_Å": 1.6, "bonded": "Si to 1 Si; H to 1 Si"}, "after": {"eV_against_the_top_on_the_structures_mesh": -1.02, "parting_Si2–H3_Å": 3.58, "bonded": "Si to 1 Si; H to 1 Si"}}, "at_the_top": {"bonds_to_the_slab_Å": {"Si2–Si(s)": [2.78], "H3–Si(s)": [1.9]}, "own_bonds_Å": {"Cl1–Si2": 2.1, "Si2–H3": 1.6, "Si2–Cl4": 2.11, "Si2–Cl5": 2.07}, "bader_charge_e": -0.36, "bader_charges_e": {"Cl1": -0.73, "Si2": 2.37, "H3": -0.54, "Cl4": -0.72, "Cl5": -0.74}, "work_function_eV": {"clean": 4.58, "with_it": 5.32}, "largest_move_of_a_slab_atom_Å": 0.26, "wavenumbers_cm-1": "114i 18 23 37 87 109 147 174 217 360 466 517 598 818 1360", "structure_Å": "Cl1 0.00 0.00 3.37; Si2 -1.61 0.91 2.37; H3 -0.71 1.19 1.08; Cl4 -3.19 -0.28 3.12; Cl5 -1.83 2.81 3.18; Si(s) -3.22 1.12 0.12; Si(s) 0.31 1.96 -0.33"}}, "notes": ["SiHCl3* is taken as it lands from the gas, with no full bond from its Si to the slab. A form with one may be much lower, and may be the one in which it lands on another face.", "In RPBE the reactant lies above the free molecule at this structure, so that method's rates here mean little."], "run_times": ["a search for a fragment's poses with the learned potential PET-MAD (89 atoms): 430 s on 16 vCPUs (AMD EPYC).", "a search for a step's saddles with the learned potential PET-MAD (89 atoms): 1,143 s on 16 vCPUs (AMD EPYC).", "rev-vdW-DF2 search for a saddle and its ends in our DFT code, with the learned potential PET-MAD choosing the steps, 2 runs (89 atoms): 785 to 916 s each on 16 vCPUs (AMD EPYC).", "rev-vdW-DF2 relaxation of a slab in our DFT code (84 atoms): 23 s on 16 vCPUs (AMD EPYC).", "rev-vdW-DF2 single point on a slab in our DFT code, with a search for lower electronic states, 3 runs (84 to 89 atoms): 18 to 300 s each on 16 vCPUs (AMD EPYC).", "r²SCAN+rVV10 single point on a slab in our DFT code, with a search for lower electronic states, 2 runs (84 to 89 atoms): 123 to 163 s each on 16 vCPUs (AMD EPYC).", "optB88-vdW single point on a slab in our DFT code, with a search for lower electronic states, 2 runs (84 to 89 atoms): 34 to 60 s each on 16 vCPUs (AMD EPYC).", "RPBE single point on a slab in our DFT code, with a search for lower electronic states, 2 runs (84 to 89 atoms): 23 to 54 s each on 16 vCPUs (AMD EPYC).", "searches for saddles and their ends with a learned potential, and not DFT (89 atoms): 21 s on one shared H100.", "rev-vdW-DF2 force constants of an adsorbate by finite differences in our DFT code (89 atoms): 514 s on 16 vCPUs (AMD EPYC)."]}